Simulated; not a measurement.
{"formula": "HfZrTiNi2Pd2As4", "space_group": "Pm", "property": "relaxed structure and formation energy", "method": {"name": "r²SCAN", "program": "dft", "known_error": "On compounds other than oxides and halides in our tests, it missed measured formation enthalpies by 0.06 eV per atom and volumes by 1.6% on average. Its competing phases and elements may have used any of our builds. Put on one zero, their energies agreed within 0.13 meV per atom in nine of ten, but about one magnetic run in fifty ended in another state."}, "notes": ["A learned potential took the relaxation's first steps, and DFT finished it. No distortion of lower symmetry was looked for, except any that an order of spins or orbitals brings, so the crystal may be unstable against one.", "The values with spin–orbit coupling rest on a further run, with no atom moved. All the others leave it out.", "The hull is built from a list of measured and predicted phases of these elements, in the same method. Most of those were relaxed by a learned potential and then loosely by DFT, which in a few left the potential's cell as it was.", "In our tests the cohesive energies of 22 transition metals missed by 0.4 eV per atom on average, and a compound carries its elements' errors in proportion.", "The states at the Fermi level are averaged over about 0.1 eV.", "A label such as Ni1 counts that element's sites, in the structure's order.", "The formation energy is relative to hcp Hf, ω-Zr (lower in r²SCAN than its usual form), ω-Ti (lower in r²SCAN than its usual form), ferromagnetic fcc Ni, fcc Pd (ferromagnetic in r²SCAN, unlike the real metal; the moments lower that metal by about 10 meV per Pd atom) and black As (not its usual form).", "Our list of phases has no other structure of this formula, so none was compared."], "values": {"formation_energy_eV_per_atom": -0.813, "energy_above_hull_meV_per_atom": 30, "cohesive_energy_eV_per_atom": 4.97, "band_gap_eV": 0.0, "states_at_fermi_level_per_eV_per_atom": 0.16, "unenhanced_sommerfeld_coefficient_mJ_per_K2_per_mol_of_atoms": 0.38, "density_g_per_cm3": 8.56, "volume_Å3_per_atom": 16.7, "magnetic_order": "none", "formation_energy_with_spin_orbit_eV_per_atom": -0.811, "band_gap_with_spin_orbit_eV": 0.0, "states_at_fermi_level_with_spin_orbit_per_eV_per_atom": 0.16, "dimensions_of_bonding": 3, "is_polar": true, "nearest_neighbours_Å": {"Ni–As": 2.34, "Pd–As": 2.47, "Zr–As": 2.6, "Ti–As": 2.64, "Hf–As": 2.72}, "neighbours": {"Hf": "5 As (2 at 2.72, 1 at 2.80 and 2 at 2.85 Å), 2 Ni at 2.84 and 3.01 Å, 4 Pd (2 at 2.88 and 2 at 2.95 Å) and 2 Ti at 3.39 Å [1 more As at 3.81 Å]", "Zr": "5 As (1 at 2.60, 2 at 2.69 and 2 at 2.74 Å), 4 Ni (2 at 2.92 and 2 at 3.06 Å), 2 Pd at 2.95 and 3.20 Å and 2 Ti at 3.29 and 3.42 Å [1 more As at 3.55 Å]", "Ti": "5 As (1 at 2.64, 2 at 2.65 and 2 at 2.66 Å), 2 Pd at 2.89 and 3.11 Å, 4 Ni (2 at 2.92 and 2 at 2.94 Å), 2 Zr at 3.29 and 3.42 Å and 2 Hf at 3.39 Å", "Ni1": "4 As (1 at 2.38, 2 at 2.44 and 1 at 2.48 Å), 2 Pd at 2.72 Å, 1 Hf at 2.84 Å, 2 Ti at 2.92 Å and 2 Zr at 3.06 Å [NiAs₄ tetrahedron, angles 93 to 118°]", "Ni2": "4 As (2 at 2.34, 1 at 2.39 and 1 at 2.70 Å), 2 Pd at 2.91 Å, 2 Zr at 2.92 Å, 2 Ti at 2.94 Å and 1 Hf at 3.01 Å [NiAs₄ tetrahedron, uneven bonds, angles 95 to 116°]", "Pd1": "4 As (1 at 2.47, 2 at 2.54 and 1 at 2.55 Å), 2 Ni at 2.91 Å, 2 Hf at 2.95 Å, 1 Zr at 2.95 Å and 1 Ti at 3.11 Å [PdAs₄ tetrahedron, angles 97 to 122°]", "Pd2": "4 As (2 at 2.53, 1 at 2.55 and 1 at 2.59 Å), 2 Ni at 2.72 Å, 2 Hf at 2.88 Å, 1 Ti at 2.89 Å and 1 Zr at 3.20 Å [PdAs₄ tetrahedron, angles 98 to 119°]", "As1": "2 Ni at 2.38 and 2.70 Å, 2 Pd at 2.54 Å, 2 Ti at 2.65 Å, 2 Zr at 2.74 Å and 1 Hf at 2.80 Å", "As2": "2 Ni at 2.39 and 2.48 Å, 2 Pd at 2.53 Å, 2 Ti at 2.66 Å and 2 Zr at 2.69 Å", "As3": "2 Ni at 2.44 Å, 2 Pd at 2.47 and 2.59 Å, 1 Zr at 2.60 Å and 2 Hf at 2.85 Å", "As4": "2 Ni at 2.34 Å, 2 Pd at 2.55 Å, 1 Ti at 2.64 Å and 2 Hf at 2.72 Å"}, "shortest_distances_of_other_pairs_Å": {"Hf–Hf": 3.81, "Zr–Zr": 3.81, "Ti–Ti": 3.81, "Ni–Ni": 3.81, "Pd–Pd": 3.81}, "lowest_mixture_of_other_formulas": [{"formula": "Ti3Ni4As4", "space_group": "Pm", "share_of_atoms": 0.333, "formation_energy_eV_per_atom": -0.76, "structure_is_from": "OQMD"}, {"formula": "Hf3Pd4As4", "space_group": "Pm", "share_of_atoms": 0.323, "formation_energy_eV_per_atom": -0.847, "structure_is_from": "OQMD"}, {"formula": "Zr2Ni3As3", "space_group": "Pnma", "share_of_atoms": 0.162, "formation_energy_eV_per_atom": -0.861, "structure_is_from": "OQMD"}, {"formula": "Zr3Pd4As4", "space_group": "Pm", "share_of_atoms": 0.153, "formation_energy_eV_per_atom": -0.934, "structure_is_from": "OQMD"}, {"formula": "ZrAs", "space_group": "P6_3/mmc", "share_of_atoms": 0.017, "formation_energy_eV_per_atom": -1.332, "structure_is_from": "the Materials Project"}, {"formula": "HfPd3", "space_group": "P6_3/mmc", "share_of_atoms": 0.011, "formation_energy_eV_per_atom": -0.881, "structure_is_from": "the Materials Project"}], "energy_above_that_mixture_meV_per_atom": 30}, "structure": {"cell": {"a": 6.457, "b": 3.811, "c": 7.468, "beta": 90.85}, "sites": [["Hf", "1a", 0, 0, 0], ["Zr", "1b", 0.4419, 0.5, 0.5039], ["Ti", "1b", 0.9338, 0.5, 0.6275], ["Ni", "1a", 0.1014, 0, 0.3718], ["Ni", "1a", 0.6235, 0, 0.7564], ["Pd", "1b", 0.3186, 0.5, 0.8831], ["Pd", "1b", 0.8348, 0.5, 0.2487], ["As", "1a", 0.2135, 0, 0.6768], ["As", "1a", 0.7295, 0, 0.4505], ["As", "1b", 0.2318, 0.5, 0.2041], ["As", "1b", 0.7121, 0.5, 0.922]], "relaxed_in": "r²SCAN", "before_relaxation": {"source": "a calculated one from the Open Quantum Materials Database", "space_group": "Pm", "cell": {"a": 6.441, "b": 3.833, "c": 7.533, "beta": 90.63}, "sites": [["Hf", "1a", 0, 0, 0], ["Zr", "1b", 0.4402, 0.5, 0.5048], ["Ti", "1b", 0.932, 0.5, 0.6284], ["Ni", "1a", 0.1041, 0, 0.37], ["Ni", "1a", 0.6232, 0, 0.7577], ["Pd", "1b", 0.3178, 0.5, 0.8822], ["Pd", "1b", 0.8329, 0.5, 0.2482], ["As", "1a", 0.2105, 0, 0.6766], ["As", "1a", 0.7297, 0, 0.4507], ["As", "1b", 0.2357, 0.5, 0.2029], ["As", "1b", 0.7115, 0.5, 0.9236]]}}, "notes_on_the_results": {"notes": ["Through its 5 As, Hf shares edges with 2 Hf, 2 Ti, 2 Ni and 4 Pd, and corners with 4 Zr, 6 Ni and 2 Pd. Through its 5 As, Zr shares edges with 2 Zr, 2 Ti, 4 Ni and 2 Pd, and corners with 4 Hf, 4 Ti, 2 Ni and 6 Pd. Through its 5 As, Ti shares edges with 2 Hf, 2 Zr, 2 Ti, 4 Ni and 2 Pd, and corners with 4 Zr, 2 Ni and 6 Pd. Through its 4 As, Ni1 shares edges with 1 Hf, 2 Zr, 2 Ti and 2 Pd, and corners with 3 Hf, 2 Zr, 4 Ni (Ni–As–Ni 103 to 121°) and 4 Pd. Through its 4 As, Ni2 shares edges with 1 Hf, 2 Zr, 2 Ti and 2 Pd, and corners with 3 Hf, 2 Ti, 4 Ni (Ni–As–Ni 109 to 121°) and 4 Pd. Through its 4 As, Pd1 shares edges with 2 Hf, 1 Zr, 1 Ti and 2 Ni, and corners with 2 Hf, 3 Zr, 3 Ti, 4 Ni and 4 Pd (Pd–As–Pd 97 to 114°). Through its 4 As, Pd2 shares edges with 2 Hf, 1 Zr, 1 Ti and 2 Ni, and corners with 3 Zr, 3 Ti, 4 Ni and 4 Pd (Pd–As–Pd 98 to 114°).", "No lower state came from starting with parallel or opposed spins.", "It has no gap, as the valence and conduction bands overlap, by at least 0.42 eV.", "With spin–orbit coupling it has no gap, as the valence and conduction bands overlap by at least 0.42 eV. Without it there is none, as they overlap by at least 0.42 eV. The two overlaps come from different k-points, so a change in them needn't all be the coupling's."]}, "run_times": {"relaxation_and_ground_state": ["The learned potential PET-OMat, first guess at the structure, which DFT may not use (11 atoms): 8 s on 4 vCPUs (AMD EPYC).", "r²SCAN single point, 4 runs (11 atoms): from 21 s (192 k-points, light settings) to 42 s (54 k-points, spin-polarised) on 4 vCPUs (Intel Xeon), summing to 1.8 min.", "r²SCAN single point, 8 runs: from 12 s (11 atoms, 192 k-points, spin-polarised, light settings) to 58 s (22 atoms, 90 k-points, spin-polarised, light settings) on 16 vCPUs, summing to 4.3 min.", "r²SCAN relaxation (11 atoms, 210 k-points, 5 steps): 34 s on 16 vCPUs (Intel Xeon).", "r²SCAN single point with band energies, 3 runs (11 atoms, 240 k-points): from 18 s (bands at 26 k-points) to 90 s (bands at 1,110 k-points) on 16 vCPUs (Intel Xeon), summing to 2.5 min.", "r²SCAN single point with density of states (11 atoms, 96 k-points, 768-point k-mesh for the density of states): 60 s on 16 vCPUs (Intel Xeon).", "r²SCAN+SOC single point with density of states (11 atoms, 96 k-points, 768-point k-mesh for the density of states): 94 s on 16 vCPUs (Intel Xeon).", "r²SCAN+SOC single point with band energies (11 atoms, 96 k-points, bands at 15 k-points): 51 s on 16 vCPUs (Intel Xeon).", "Together these used 3.0 vCPU-hours."]}}